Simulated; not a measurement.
{"formula": "RuIr5B4", "space_group": "C2/m", "property": "Mössbauer parameters", "of": {"nucleus": "193Ir"}, "method": {"name": "r²SCAN", "program": "dft", "known_error": "These runs use's own PAW data, which differ from the ground state's."}, "notes": ["Spin–orbit coupling is left out, which can move the gradients at and beside Ir. In our tests it moved some heavy elements' by next to nothing, and Bi's in Bi₂Se₃ by over half."], "values": {"sites": {"Ir1": {"isomer_shift_mm_per_s": -0.55, "quadrupole_splitting_mm_per_s": -1.73, "Vzz_1e21_V_per_m2": -11.0, "asymmetry": 0.38, "Vzz_axis": "along c"}, "Ir2": {"isomer_shift_mm_per_s": 0.1, "quadrupole_splitting_mm_per_s": -0.94, "Vzz_1e21_V_per_m2": -6.1, "asymmetry": 0.06, "Vzz_axis": "at 67° to its shortest bond (to B)"}, "Ir3": {"isomer_shift_mm_per_s": 0.22, "quadrupole_splitting_mm_per_s": 1.03, "Vzz_1e21_V_per_m2": 6.29, "asymmetry": 0.64, "Vzz_axis": "along b"}}, "mean_isomer_shift_mm_per_s": 0.02}, "structure": {"cell": {"a": 15.477, "b": 2.806, "c": 5.741, "beta": 111.49}, "sites": [["Ru", "2a", 0, 0, 0], ["Ir", "2c", 0, 0, 0.5], ["Ir", "4i", 0.3291, 0, 0.3274], ["Ir", "4i", 0.3296, 0, 0.8331], ["B", "4i", 0.123, 0, 0.3713], ["B", "4i", 0.4342, 0, 0.1827]], "relaxed_in": "r²SCAN", "starting_structure": "a calculated one from the Alexandria database"}, "ground_state": {"method": "r²SCAN", "program": "dft", "energy_above_hull_meV_per_atom": 0, "magnetic_order": "none"}, "notes_on_the_results": {"notes": ["The parameters are for atoms at rest. Velocities are for the γ ray of 73 keV. The splitting has the sign of eQVzz, for the ground level's tabulated quadrupole moment Q of +751 mb (Stone, IAEA, INDC(NDS)-0833, 2021). A site's number counts its element's sites in the structure's order.", "By Löwdin's projections in the DFT code, Ir1's d orbitals hold 7.76 electrons, and dxy + dx²−y² − (dxz + dyz)/2 − dz² is +0.09, with z along the axis of Vzz; Ir2's d orbitals hold 7.82 electrons, and dxy + dx²−y² − (dxz + dyz)/2 − dz² is −0.10, with z along the axis of Vzz; Ir3's d orbitals hold 7.80 electrons, and dxy + dx²−y² − (dxz + dyz)/2 − dz² is +0.06, with z along the axis of Vzz. These counts move charge from anions to cations, so they compare only between sites with like neighbours, and to about 0.03 electron. A positive imbalance makes Vzz more positive, but uneven p orbitals, which aren't counted, often outweigh it.", "The isomer shift is against Ir metal, from the density at the nucleus by a straight line that is fitted to the measured shifts of 7 sites. So few sites make the known error itself unsure, and five of them are complex ions, which we calculated in salts of our own choice."]}, "run_times": {"this_property": ["r²SCAN single point with electric field gradients (10 atoms, 3,200 k-points): 90 s on 16 vCPUs (Intel Xeon).", "r²SCAN single point with electric field gradients on a coarser k-mesh as a check (10 atoms, 1,728 k-points): 95 s on 4 vCPUs (Intel Xeon).", "r²SCAN single point (10 atoms, 784 k-points): 11 s on 16 vCPUs (AMD EPYC).", "Together these used 33 vCPU-minutes."]}}